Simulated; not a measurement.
{"formula": "CeNiC2", "space_group": "Amm2", "property": "relaxed structure and ground state", "method": {"name": "RPBE", "program": "dft", "in_general": "The crystal is relaxed with density functional theory in a plane-wave PAW code, using RPBE, a GGA functional, with spin. DFT starts from a learned potential's guess (PET-MAD or PET-OMat) where that lies near the starting structure, and from the starting structure too where the guess goes far. A few collinear magnetic orders are tried wherever a moment survives, and the relaxation keeps the starting symmetry unless such an order lowers it. All this is at 0 K, for perfectly ordered crystals, without zero-point energy, spin–orbit coupling, a Hubbard U or long-range dispersion forces."}, "notes": ["Ce's 4f electrons are in the valence. Functionals often place such levels poorly, and we haven't tested RPBE on them."], "values": {"volume_Å3_per_atom": 13.41, "density_g_per_cm3": 6.9, "formation_energy_eV_per_atom": -0.213, "band_gap_eV": 0.0, "magnetic_order": "antiferromagnetic", "net_spin_moment_μB_per_formula_unit": 0.0, "largest_atomic_spin_moment_μB": 0.52}, "structure": {"cell": {"a": 3.869, "b": 4.569, "c": 6.07}, "sites": [["Ce", "2a", 0, 0, 0], ["Ni", "2b", 0.5, 0, 0.3946], ["C", "4e", 0.5, 0.1521, 0.7059]], "relaxed_in": "RPBE", "starting_structure": "a calculated one from the Materials Project", "before_relaxation": {"space_group": "Amm2", "cell": {"a": 3.863, "b": 4.509, "c": 6.059}, "sites": [["Ce", "2a", 0, 0, 0], ["Ni", "2b", 0.5, 0, 0.3945], ["C", "4e", 0.5, 0.1526, 0.7037]]}}, "notes_on_the_results": {"notes": ["Relaxed CeNiC₂: space group Amm2, 4 atoms in the primitive cell, 13.41 Å³ per atom, 6.90 g/cm³", "Neighbours: Ce has 8 C (4 at 2.72 and 4 at 2.80 Å) and 6 Ni (4 at 3.06 and 2 at 3.08 Å). Ni has 4 C (2 at 1.96 and 2 at 2.01 Å) and 6 Ce (4 at 3.06 and 2 at 3.08 Å). C has 1 C at 1.39 Å, 2 Ni at 1.96 and 2.01 Å and 4 Ce (2 at 2.72 and 2 at 2.80 Å). The shortest Ce–Ce distance is 3.80 Å and Ni–Ni 3.80 Å.", "Formation energy: −0.213 eV per atom, from fcc Ce (space group Fm-3m), ferromagnetic fcc Ni (space group Fm-3m) and graphite (space group P6_3/mmc).", "Magnetism: antiferromagnetic, with no net moment. Spins are opposed in all of the Ce–Ce pairs at 3.80 Å and in all at 3.87 Å. The spins form alternating (102) layers, 2.4 Å apart. The moments within atomic spheres, whose radii are about 0.4 of each atom's shortest bond and so grow with it, are Ce ±0.52 μB.", "This is the lowest state found from ten collinear starts. On the structure relaxed from parallel spins, rougher runs with fewer k-points give the states these energies in meV per Ce, by the share of Ce–Ce pairs that are opposed: this order (all at 3.80 Å, all at 3.87 Å and none at 6.07 Å), −7.3; none at 3.80 Å, all at 3.87 Å and none at 6.07 Å, −5.3; half at 3.80 Å, all at 3.87 Å and none at 6.07 Å, −4.1; half at 3.80 Å, all at 3.87 Å and all at 6.07 Å, −3.2; parallel, 0. With the full k-points, and relaxed only where that promised a gain, this state lies 7.0 meV per Ce below parallel spins. Relaxing this order promised next to no gain, so its structure is the one to which the parallel start relaxed. The list leaves out further states, from −3.0 up.", "Band gap (RPBE): none, so it is a metal. The density of states at the Fermi level, averaged over about 0.1 eV, is 1.43 per eV per atom."]}, "run_times": {"this_calculation": ["RPBE single point, 15 runs: from 3 s (4 atoms, 576 k-points, light settings) to 2.0 min (16 atoms, 144 k-points, spin-polarised, light settings) on 4 vCPUs, summing to 12 min.", "RPBE single point (8 atoms, 2,025 k-points, spin-polarised): 54 s on 16 vCPUs (Intel Xeon).", "RPBE relaxation (4 atoms, 672 k-points, spin-polarised, 7 steps): 97 s on 4 vCPUs (AMD EPYC).", "RPBE relaxation, 2 runs (4 atoms, spin-polarised, 7 steps): 1.8 min (4,050 k-points) and 2.8 min (4,032 k-points) on 16 vCPUs.", "RPBE single point with band energies (8 atoms, 2,025 k-points, bands at 348 k-points, spin-polarised): 43 s on 16 vCPUs (AMD EPYC).", "Together these used 2.5 vCPU-hours."]}}